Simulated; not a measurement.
{"formula": "Al(IO3)3", "space_group": "P6_3", "property": "lattice thermal conductivity", "of": {"temperature_K": 600}, "method": {"name": "the phonons' Boltzmann equation with three-phonon, four-phonon and isotope scattering, and wave-like tunnelling between branches, on forces from r²SCAN", "program": "The DFT code, phono3py 4.13 and FourPhonon 1.3, with our own scripts for the force constants", "known_error": "In our test of r²SCAN near 300 K on 7 crystals with such strongly damped phonons, it was typically a factor of 1.4 from the measured value, and mostly too low."}, "notes": ["The crystal is taken as perfectly ordered, and any mixing of its elements on one kind of site, as in a solid solution, would usually lower the conductivity, and greatly if their masses differ widely.", "The conductivity is a mean over directions, for the perfect lattice as it is at 0 K, whether or not that survives to this temperature.", "The force constants were fitted to the forces in 54 randomly displaced supercells, with Born charges found by perturbation theory with r²SCAN.", "The strongest bonds set the cubic forces' share, which says little of a loosely held atom.", "The carriers' medians are weighted by the heat that each mode carries, and that of the free path needn't be the product of the other two. These medians follow whichever modes still carry the heat, so more scattering can raise them.", "Branches are counted from the lowest at each wavevector.", "The phonons' mesh has 225 wavevectors, and a listed mode's share of the heat is that of all its equivalent wavevectors together. The modes nearest Γ also stand for the longer waves that the mesh misses, so their shares, and those of the lowest frequencies, depend on the mesh.", "Tunnelling between branches is in the conductivity, and is left out of the shares of the heat and of the medians.", "An element's sites are numbered in the order in which the structure lists them.", "Wavevectors q are in the reciprocal axes of the conventional cell.", "The values leave out spin–orbit coupling.", "The remaining notes are on the crystal's structure and ground state.", "The gap in r²SCAN is typically 20 to 30% too narrow, by our tests."], "caution": "Some of these results are doubtful; see the notes after them.", "values": {"conductivity_W_per_m_K": 1.3, "conductivity_by_axis_W_per_m_K": {"a": 1.4, "b": 1.4, "c": 1.3}, "isotopically_pure_conductivity_W_per_m_K": 1.3, "conductivity_in_100_nm_grains_W_per_m_K": 1.2, "conductivity_by_axis_within_one_100_nm_grain_W_per_m_K": {"a": 1.2, "b": 1.2, "c": 1.1}, "frequency_below_which_heat_is_carried_in_100_nm_grains_cm-1": {"50%": 43, "90%": 134}, "percent_of_heat_by_the_lowest_three_branches_in_100_nm_grains": 72, "lattice_thermal_diffusivity_mm2_per_s": 0.5, "isochoric_heat_capacity_MJ_per_m3_K": 2.66, "heat_carriers": {"median_free_path_nm": 14, "median_speed_km_per_s": 2.3, "median_lifetime_ps": 5.4, "percent_of_heat_capacity_that_carries_half_the_heat": 0.46}, "frequency_below_which_heat_is_carried_cm-1": {"50%": 39, "90%": 106}, "percent_of_heat_by_frequency_cm-1": {"0 to 25": 21, "25 to 50": 48, "50 to 75": 13, "75 to 100": 6, "100 to 125": 3, "125 to 150": 2, "150 to 175": 1, "175 to 200": 0, "200 to 225": 0, "225 to 250": 1, "over 250": 5}, "percent_of_heat_by_branch": {"1": 27, "2": 21, "3": 29, "4": 3, "5": 3, "6": 2, "7 to 78": 15}, "modes_that_carry_the_most_heat": [{"branch": 3, "at": "q = (1/5, 0, 0)", "equivalent_wavevectors": 6, "frequency_cm-1": 36, "speed_km_per_s": 4.0, "lifetime_ps": 8.8, "percent_of_heat": 9.1}, {"branch": 1, "at": "q = (1/5, 0, 1/9)", "equivalent_wavevectors": 12, "frequency_cm-1": 22, "speed_km_per_s": 2.3, "lifetime_ps": 15, "percent_of_heat": 8.0}, {"branch": 3, "at": "q = (1/5, 0, 1/9)", "equivalent_wavevectors": 12, "frequency_cm-1": 49, "speed_km_per_s": 3.6, "lifetime_ps": 5.4, "percent_of_heat": 7.4}, {"branch": 3, "at": "q = (0, 0, 1/9)", "equivalent_wavevectors": 2, "frequency_cm-1": 26, "speed_km_per_s": 3.6, "lifetime_ps": 30, "percent_of_heat": 6.8}, {"branch": 2, "at": "q = (1/5, 0, 0)", "equivalent_wavevectors": 6, "frequency_cm-1": 24, "speed_km_per_s": 2.6, "lifetime_ps": 12, "percent_of_heat": 5.2}, {"branch": 1, "at": "q = (1/5, 0, 0)", "equivalent_wavevectors": 6, "frequency_cm-1": 22, "speed_km_per_s": 2.4, "lifetime_ps": 13, "percent_of_heat": 4.7}, {"branch": 2, "at": "q = (1/5, 0, 1/9)", "equivalent_wavevectors": 12, "frequency_cm-1": 28, "speed_km_per_s": 2.3, "lifetime_ps": 8.3, "percent_of_heat": 4.3}, {"branch": 1, "at": "q = (1/5, 1/5, 1/9)", "equivalent_wavevectors": 12, "frequency_cm-1": 36, "speed_km_per_s": 2.1, "lifetime_ps": 5.5, "percent_of_heat": 2.1}], "heat_capacity_weighted_anharmonic_linewidth_percent_of_frequency": 4.1, "cubic_forces_at_classical_thermal_displacements_percent_of_harmonic": 22, "four_phonon_percent_of_heat_carrying_phonons_scattering": 13, "tunnelling_percent_of_conductivity": 32}, "structure": {"cell": {"a": 9.018, "c": 5.25}, "sites": [["Al", "2b", "1/3", "2/3", 0], ["I", "6c", 0.0226, 0.3355, 0.6416], ["O", "6c", 0.0423, 0.2161, 0.8982], ["O", "6c", 0.132, 0.5498, 0.7941], ["O", "6c", 0.1935, 0.7103, 0.2218]], "relaxed_in": "r²SCAN", "starting_structure": "a calculated one from the Materials Project"}, "ground_state": {"method": "r²SCAN", "program": "dft", "energy_above_hull_meV_per_atom": 0, "magnetic_order": "none"}, "notes_on_the_results": {"notes": ["The conductivity would be 11% higher without four-phonon scattering, and unchanged in the relaxation-time approximation.", "Our own correction for the longest sound waves, which phono3py's mesh samples poorly, gives 13% of the conductivity.", "The grains' walls are taken to scatter every phonon. The conductivity in grains includes 0.43 W/(m K) of tunnelling, which was calculated again with the walls' scattering added to the modes' widths. The values by axis within one grain include tunnelling.", "Tunnelling isn't calculated again for the mean values without four-phonon scattering and with one isotope of each element, but is held at 0.43 W/(m K).", "By the fitted force constants, the lowest optical mode at Γ is 76 cm⁻¹, with 68% of its kinetic energy on I and 31% on O (26% on O1); and the lowest mode of the waves that double the cell, at M, is 42 cm⁻¹, moving the atoms mostly perpendicular to c, with 69% of its kinetic energy on I and 26% on O. A mode can be low because its atoms are heavy, so these shares needn't show which atom is held most loosely.", "At 600 K its phonons are strongly damped. Heat then also shifts their frequencies, which is left out, and can change the value by a third or more.", "A separate calculation of its harmonic spectrum, by frozen waves, found no imaginary mode at its own wavevectors.", "The remaining notes are on the crystal's structure and ground state.", "An estimate puts this formula's other structure higher. It rests on a stored DFT result in the DFT code's r²SCAN+rVV10, shifted by a fit to the scale of the DFT code's r²SCAN. Only the shift depends on a structure that a learned potential relaxed."]}, "run_times": {"this_property": ["Drawing of randomly displaced supercells: 2 s on 4 vCPUs (AMD EPYC).", "r²SCAN single point, 58 runs: from 9 s (104 atoms, 2 k-points) to 33 s (130 atoms, 4 k-points) on 16 vCPUs (AMD EPYC), summing to 18 min.", "r²SCAN DFPT permittivity and Born charges with their ground state (26 atoms, 45 k-points, further k-points of its own for the field's response): 18 s on 16 vCPUs (AMD EPYC).", "phono3py and FourPhonon, phonon Boltzmann transport with three-phonon scattering and randomly sampled four-phonon processes, after a fit of force constants to given forces (26 atoms, 225 three-phonon q-points): 3.7 min on 16 vCPUs (Intel Xeon).", "Together these used 5.8 vCPU-hours."]}}